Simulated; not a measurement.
{"formula": "CsCdPuCl6", "space_group": "Imma", "property": "orbital make-up of the electronic states", "method": {"name": "r²SCAN+U (U = 1 eV on Pu), with Löwdin's projections of the states", "program": "dft", "known_error": "We haven't tested it with a U on an f shell, and without a U another choice of orbitals often changes a share by 10 to 60% of itself, and typically moves a centre by 0.1 eV, or by 0.3 for an early metal's d and 0.7 for a metal's p."}, "notes": ["The DFT code projects the states on free atoms' orbitals, made orthogonal by Löwdin's method, and our own script averages over energy, so counts and shares are approximate.", "A shell's centre is the mean energy of the middle 80% of its filled states, over all its element's atoms, and its marks are the means around their 10% and 90% points. Its count includes its share of the bonds, so a formally empty shell has one too.", "In our tests against measurement (in arXiv:1505.05245 and arXiv:2007.11150), r²SCAN put the d states of Zn and Cd 1.6 to 3.2 eV too high.", "Energies are from the valence-band top, and states are counted down to −12 eV, or −17 for Cs 5p, Cd 4d, Pu 6d and Cl 3p. A shell may have gaps between its marks, so its centre is a mean and needn't be a level. Weight in a distant band can pull a mark far out, and the centre too.", "The U lowers the filled states of the shell that it acts on and raises the empty ones, so these figures depend on its size.", "In reality the 5f states of Pu are much changed by spin–orbit coupling and by correlation, which are left out, so their figures are only a rough guide.", "The shares of the highest filled and the lowest empty state are means over any states that are degenerate with them. Those within 0.3 eV can differ, since a flatter band nearby can outweigh that state.", "The rest of the states lies in shells that aren't named, such as most elements' outer s, or in no orbital, as between the atoms. Most metals' empty p shells aren't projected on, so their neighbours' counts and shares take in part of that weight.", "The empty d shell of Cs isn't projected on, so the other atoms' shares take in part of that weight.", "The d shell of Pu is wide enough to take in part of the neighbours' states, so its weight in the filled states can be too high.", "These states are calculated without spin–orbit coupling, which would split Cs 5p.", "The remaining notes are on the crystal's structure and ground state.", "With spin–orbit coupling a gap in r²SCAN+U is usually too narrow, so it needn't be nearer the real one than the gap without.", "r²SCAN+U can choose the wrong magnetic order, or give one to a crystal that really has none."], "caution": "The crystal's structure or ground state is in some doubt; see the notes after the results.", "values": {"filled_shells": {"Cs 5p": {"electrons_per_atom": 6.0, "centre_eV": -8.19, "lower_mark_eV": -8.2, "upper_mark_eV": -8.1}, "Cd 4d": {"electrons_per_atom": 10.0, "centre_eV": -7.83, "lower_mark_eV": -8.1, "upper_mark_eV": -7.3}, "Pu 6d": {"electrons_per_atom": 1.7, "centre_eV": null, "lower_mark_eV": null, "upper_mark_eV": -2.5}, "Pu 5f": {"electrons_per_atom": 5.2, "centre_eV": -0.66, "lower_mark_eV": -2.4, "upper_mark_eV": 0.0}, "Cl 3p": {"electrons_per_atom": 5.5, "centre_eV": -2.68, "lower_mark_eV": -4.0, "upper_mark_eV": -1.8}}, "shares_within_0.3_eV_of_the_valence_band_top_percent": {"Pu 5f": 94, "Cl 3p": 5, "the rest": 1}, "shares_within_0.3_eV_of_the_conduction_band_bottom_percent": {"Pu 5f": 92, "Cl 3p": 6, "the rest": 2}, "shares_of_the_highest_filled_state_percent": {"Pu 5f": 93, "Cl 3p": 6, "the rest": 1}, "shares_of_the_lowest_empty_state_percent": {"Pu 5f": 95, "Cl 3p": 4, "the rest": 1}, "other_spins_edge_below_the_valence_band_top_eV": 1.45, "other_spins_edge_above_the_conduction_band_bottom_eV": 1.06, "top_and_bottom_have_opposite_spins": false}, "structure": {"cell": {"a": 9.539, "b": 10.051, "c": 14.063}, "sites": [["Cs", "4e", 0, 0.25, 0.549], ["Cd", "4c", 0.25, 0.25, 0.25], ["Pu", "4a", 0, 0, 0], ["Cl", "4e", 0, 0.25, 0.3066], ["Cl", "4e", 0, 0.25, 0.9174], ["Cl", "16j", 0.2172, 0.0603, 0.1176]], "relaxed_in": "r²SCAN+U (U = 1 eV on Pu)", "starting_structure": "a calculated one from the Alexandria database"}, "ground_state": {"method": "r²SCAN+U", "program": "dft", "energy_above_hull_meV_per_atom": 73, "magnetic_order": "ferromagnetic", "kind_of_order_is_decided_in_this_method": false}, "notes_on_the_results": {"notes": ["Part of Pu 6d lies far down, among the s bands, which pull its lower mark down to −15.0 eV, and can pull its centre too, which comes out at −5.91 eV, so neither is given as a value.", "The highest energy at which Cs 5p holds most of the states is −8.09 eV, with no empty range between that and the next filled states.", "The remaining notes are on the crystal's structure and ground state.", "The ground state's moments on plutonium are the spins alone, without the orbital moments that spin–orbit coupling brings. The real moments on plutonium, and their order, may be quite different, or they may vanish.", "The magnetic order is undecided, since the lowest states are too close to rank with confidence.", "The electrons with a U may settle in several states, and this is the lowest that a search found in this cell."]}, "run_times": {"this_property": ["r²SCAN+U single point with density of states (18 atoms, 4×4×4 k-mesh, 8×8×8 k-mesh for the density of states, spin-polarised): 3.0 min on 16 vCPUs (Intel Xeon)."]}}